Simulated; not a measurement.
{"formula": "WS2", "space_group": "P6_3/mmc", "property": "point defect", "of": {"defect": "Na on W's site"}, "method": {"name": "r²SCAN+rVV10 supercell at one k-point, searched from several starting structures in PBEsol, corrected for its size, and set against HSE06's band edges, with the energies of the states that are stable or nearly so from a larger supercell of 114 atoms", "program": "VASP 6.6.1, with our DFT code for the band edges and the permittivity, and pydefect 0.10.1 for the correction", "known_error": "This sort of defect wasn't checked systematically, but donors' levels deeper than 0.1 eV were 0.4 eV from measured ones on average, and anion vacancies' 0.6 eV; formation energies were 0.5 eV off for Schottky and Frenkel pairs, nearly all in halides, and a like calculation of neutral oxygen vacancies was 0.8 eV off; those tests had no larger supercell."}, "notes": ["Charges from +1 to −3 were calculated, in a supercell of 54 atoms whose images lie 9.5 Å apart. There, at one mean-value k-point, away from Γ, VASP relaxed 20 defect structures with PBEsol, and then, with r²SCAN+rVV10, the best at each charge that the defect held. A relaxation stops, often at its first step in the second functional, once it is predicted to gain under 4 meV more in the first or 8 meV in the second, and that gain is counted. One that runs out of steps may have up to 50 meV left. The size correction (after Kumagai and Oba) uses a static permittivity of 5.4 to 13.3 by axis.", "The remaining notes are on the crystal's structure and ground state.", "The gap in r²SCAN+rVV10 is typically 20 to 30% too narrow, by our tests."], "caution": "Some of these results are doubtful; see the notes after them.", "values": {"host_band_gap_eV": 1.58, "stable_charges": [0, -1, -2, -3], "further_charges_may_be_stable": true, "transition_levels": [{"charges": "0/-1", "above_valence_band_eV": 0.26, "below_conduction_band_eV": 1.32}, {"charges": "-1/-2", "above_valence_band_eV": 0.97, "below_conduction_band_eV": 0.61}, {"charges": "-2/-3", "above_valence_band_eV": 1.53, "below_conduction_band_eV": 0.04}], "formation_energy_with_fermi_level_at_valence_band_top_eV": {"0": 4.45, "-1": 4.71, "-2": 5.67, "-3": 7.21}, "formation_energy_with_fermi_level_in_mid_gap_eV": 3.92, "growth_for_these_energies": {"favours_the_defect": "most", "chemical_potentials_from_elements_at_0_K_eV": {"Na": -1.89, "W": -2.49}, "in_equilibrium_with": ["solid NaS₂ from the Materials Project"]}, "unpaired_electrons": {"0": 1, "-1": null, "-2": 1, "-3": null}, "capture_of_a_carrier": {"charge_before": -2, "captures": "hole", "zero_phonon_line_eV": 0.97, "relaxation_energy_eV": 0.05, "mean_phonon_energy_meV": null, "huang_rhys_factor": null, "classical_barrier_to_nonradiative_capture_eV": null, "emission_peak_if_radiative_eV": 0.92, "emission_width_at_300_K_eV": 0.12}}, "structure": {"cell": {"a": 3.17, "c": 12.492}, "sites": [["W", "2c", "1/3", "2/3", 0.25], ["S", "4f", "1/3", "2/3", 0.6249]], "relaxed_in": "r²SCAN+rVV10", "starting_structure": "a measured one from the Crystallography Open Database"}, "ground_state": {"method": "r²SCAN+rVV10", "program": "our DFT code", "energy_above_hull_meV_per_atom": 0, "magnetic_order": "none"}, "notes_on_the_results": {"notes": ["Aligned by the mean electrostatic potential, HSE06's valence-band top lies 0.23 eV below r²SCAN+rVV10's, and its conduction-band bottom 0.20 eV above r²SCAN+rVV10's, whose gap is 1.15 eV with the supercell's settings. These values leave out spin–orbit coupling, which narrows the ground state's gap by 0.05 eV. Unless it is said below, a deep level stays put while those edges move, so its depth changes by that edge's shift.", "With r²SCAN+rVV10, VASP also relaxed the states that are stable or nearly so in a larger supercell, of 114 atoms whose images lie 13.8 Å apart, and corrected them likewise. That changed their energies by −0.21 eV at 0, −0.27 eV at −1, −0.31 eV at −2 and −0.35 eV at −3. The results include those changes, while the structures, the relaxation that follows a capture and any other state's energy are the first cell's. Counting from the valence-band top, the first cell alone gave (0/−1) at 0.32 eV; (−1/−2) at 1.00 eV. A still larger cell might move the formation energy by up to as much again, either way.", "At a charge of −3, it has 6 S at 2.54 Å, where W had 6 S at 2.41 Å. At a charge of −2, with one unpaired electron and 75% of the atoms' spin on four W, it has 6 S at 2.53 to 2.56 Å, where W had 6 S at 2.41 Å. At a charge of −1, with two unpaired electrons and 81% of the atoms' spin on six W, it has 6 S at 2.55 Å, where W had 6 S at 2.41 Å. At a charge of 0, with one unpaired electron and 65% of the atoms' spin on four W, it has 6 S at 2.53 to 2.57 Å, where W had 6 S at 2.41 Å.", "At a charge of −2 the defect can capture a hole from the valence-band top, which frees 0.97 eV. The atoms then move, by 1.0 amu^½ Å in mass-weighted distance, and give 0.05 eV to phonons, so the emission peaks at 0.92 eV. They relax too little within the cell for the phonons' energy to be told from noise, but by a classical estimate the band is 0.12 eV wide at half its height at 300 K. As it came, that energy is 30 meV, for a Huang–Rhys factor of 1.6, which is only for information. The two states' parabolas cross 4.4 eV up, which is the classical barrier to capture without light. Any error in HSE06's gap passes into these energies. With so little relaxation the barrier can't be told from noise either. In our tests in GaN, this method's emission peaks were 0.15 to 0.9 eV too low.", "The spin isn't settled, since in the first supercell, with no unpaired electrons the charge of −1 lies only about 0.01 eV higher than with two; and with two unpaired electrons the charge of −3 lies only about 0.08 eV higher than with none. That near the conduction-band bottom, and at so high a charge, (−2/−3) may not lie in the gap at all, given the error of the correction for the cell's size.", "These numbers aren't settled, and are only for information. With the Fermi level at the valence-band top, the formation energy came out at 5.22 eV at a charge of +1.", "The size correction reaches 1.7 eV in the first supercell, so the energy at a charge of −3 is less sure. The level (−2/−3) lies inside r²SCAN's own conduction band, and would leave the gap if it moved with that edge to HSE06's. No charge more negative than −3 was calculated, though it may reach one, so a level may be missing, and the formation energy too high. This Na has five valence electrons fewer than the W that it replaces, so the defect could take electrons as far as a charge of −5, and may well have further acceptor levels. Each charge's spin was chosen at a k-point that splits degenerate levels, and in PBEsol unless another came close there, so a higher one may be the true one. Only the nearest neighbours are listed, so longer bonds may be left out.", "The functionals r²SCAN+rVV10, HSE06 and DD-RSH-CAM agree that this defect can turn negative (an acceptor level), but not on its charges: in r²SCAN+rVV10 it is stable at a charge of 0, −1, −2 and −3; in HSE06 and DD-RSH-CAM at 0, −1 and −2. A level counts here however deep it is, and needn't dope the crystal. Further charges may be stable in r²SCAN+rVV10. Of the levels that can be compared, (−1/−2) differs most: r²SCAN+rVV10, HSE06 and DD-RSH-CAM put it 61%, 65% and 65% of the way up their gaps, and differ by 4% of the gap. These results aren't independent: each hybrid starts from r²SCAN+rVV10's structures and spins and tries no other charge, and r²SCAN+rVV10 takes HSE06's band edges.", "Across a series of dopants on W's site in this crystal, r²SCAN+rVV10, HSE06 and DD-RSH-CAM agree on the trend of the levels that all three give as values. Among 7 dopants, 22 pairs of those levels have the same charges and lie at least 5% of the gap apart in some functional, and all three put 22 of these pairs in the same order. That leaves out any level that one of them doesn't settle, on which they may agree less. On whether a dopant can turn positive, negative, both or neither anywhere in the gap, they agree for 7 of the 7 whose stable charges all three give."]}, "run_times": {"this_property": ["Our DFT code, r²SCAN single point, 2 runs (6 atoms): 5 s (98 k-points) and 5 s (432 k-points) on 4 vCPUs (AMD EPYC).", "Our DFT code, r²SCAN single point with band energies, 4 runs (6 atoms): from 4 s (98 k-points, bands at 7 k-points) to 5 s (98 k-points, bands at 21 k-points) on 4 vCPUs (AMD EPYC), summing to 18 s.", "Our DFT code, HSE06 single point with band energies (6 atoms, 243 k-points, bands at 4 k-points): 33 s on 16 vCPUs (AMD EPYC).", "Our DFT code, r²SCAN DFPT Γ-point phonons, permittivity and Born charges with their ground state (6 atoms, 243 k-points, further k-points of its own for the field's response): 18 s on 16 vCPUs (AMD EPYC).", "pydefect, finite-size charge corrections, 30 runs: 2 to 4 s each on 4 vCPUs (AMD EPYC), summing to 66 s.", "Its runs, timed or not, include those on the perfect crystal, and any on an element, but not those behind its hull of competing phases."]}}